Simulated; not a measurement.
{"formula": "NaCdSbTe3", "space_group": "P2_1/m", "property": "Mössbauer parameters", "of": {"nucleus": "121Sb"}, "method": {"name": "r²SCAN+rVV10", "program": "dft", "known_error": "In our tests its isomer shifts missed 16 measured ones by 0.5 mm/s on average, and its quadrupole couplings missed 83 measured ones of various elements, three of them Sb's, by 10% in the median."}, "notes": ["The parameters are for atoms at rest. Velocities are for the γ ray of 37.13 keV. The coupling is eQVzz, for the ground level's tabulated quadrupole moment Q of −543 mb (Stone, IAEA, INDC(NDS)-0833, 2021).", "The isomer shift is against InSb, from the density at the nucleus by a straight line that is fitted to the measured shifts of 16 sites. In our tests that line put InSb itself at +0.47 mm/s, and not at zero. How well it ranks similar crystals hasn't been tested.", "Spin–orbit coupling is left out, which can move the gradients at and beside Sb and Te. In our tests it moved some heavy elements' by next to nothing, and Bi's in Bi₂Se₃ by over half.", "The remaining notes are on the crystal's structure and ground state.", "The gap in r²SCAN+rVV10 is typically 20 to 30% too narrow, by our tests.", "With spin–orbit coupling a gap in r²SCAN+rVV10 is usually too narrow, so it needn't be nearer the real one than the gap without."], "structure": {"cell": {"a": 8.821, "b": 4.41, "c": 10.212, "beta": 102.1}, "sites": [["Na", "2e", 0.1975, 0.25, 0.2472], ["Cd", "2e", 0.0887, 0.25, 0.6034], ["Sb", "2e", 0.67, 0.25, 0.1306], ["Te", "2e", 0.0934, 0.25, 0.8797], ["Te", "2e", 0.5752, 0.25, 0.8458], ["Te", "2e", 0.752, 0.25, 0.4829]], "relaxed_in": "r²SCAN+rVV10", "starting_structure": "a calculated one from the Alexandria database"}, "values": {"sites": {"Sb": {"isomer_shift_mm_per_s": -6.58, "quadrupole_coupling_mm_per_s": 3.41, "Vzz_1e21_V_per_m2": -7.78, "asymmetry": 0.05, "Vzz_axis": "towards a neighbouring Te"}}}, "ground_state": {"method": "r²SCAN+rVV10", "program": "dft", "energy_above_hull_meV_per_atom": 51, "magnetic_order": "none"}, "notes_on_the_results": {"notes": ["By Löwdin's projections, Sb's valence shell holds 1.94 s and 2.69 p electrons, of which the p orbital along the axis of Vzz holds 0.92 electrons, and the two across it 0.88 each on average. These counts move charge from anions to cations, so they compare only between sites with like neighbours, and to about 0.03 electron. In our tests an imbalance of under 0.2 electron followed the gradient poorly. In a few test crystals an s electron was worth about −19 mm/s of shift, and a p electron +1."]}, "run_times": {"this_property": ["r²SCAN+rVV10 single point with electric field gradients (12 atoms, 100 k-points): 17 s on 16 vCPUs (Intel Xeon).", "r²SCAN+rVV10 single point (12 atoms, 100 k-points): 22 s on 16 vCPUs (Intel Xeon).", "Together these used 10 vCPU-minutes."]}}